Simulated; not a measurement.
{"formula": "Tc3Ru", "space_group": "P6_3/mmc", "property": "Bader charges", "method": {"name": "r²SCAN, with Bader's analysis of the density", "program": "our DFT code", "known_error": "In our tests on over 100 crystals, our DFT code's and VASP's mean charges of an element differed by 0.01 e in the median, and by about 0.3 e at most, in perchlorates, where our DFT code's match a calculation with all the electrons."}, "notes": ["A Bader charge is not an oxidation state: in a salt it's usually smaller, and in an alloy it also counts how the atoms share the space.", "Our own script averages the atoms' charges, and gives any maximum of the density on a bond between two like atoms of a non-metal or metalloid to those atoms.", "Electrons between the atoms, as in an electride, count as an atom's unless the density has a maximum there."], "values": {"mean_charges_e": {"Tc": 0.12, "Ru": -0.36}, "mean_basin_volumes_Å3": {"Tc": 13.8, "Ru": 14.6}}, "structure": {"cell": {"a": 5.467, "c": 4.33}, "sites": [["Tc", "6h", 0.8353, 0.6706, 0.25], ["Ru", "2c", "1/3", "2/3", 0.25]], "relaxed_in": "r²SCAN", "starting_structure": "a calculated one from the Materials Project"}, "ground_state": {"method": "r²SCAN", "program": "our DFT code", "energy_above_hull_meV_per_atom": 0, "magnetic_order": "none"}, "run_times": {"this_property": ["Our DFT code, r²SCAN single point with Bader charges (8 atoms, 972 k-points): 12 s on 4 vCPUs (AMD EPYC)."]}}